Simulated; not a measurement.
{"molecule": "TiEtCl", "what": "The cross section and rate for the ionisation of chloro(ethyl)titanium by electrons, with its polarisability, in the gas", "formula": "C2H5ClTi", "ligands": {"Et": "ethyl"}, "about": "Each species is calculated as one molecule in vacuum, in its lowest form found. Molecules are chosen to fill series, and some have never been made.", "note": "TiEtCl has 1 further Ti–H contact at a bonding distance (2.10 Å).", "series": ["The ions of MEtCl, in the gas", "The ions of TiClX, in the gas", "The ions of TiEtClₙ, in the gas"], "method": {"structure": "The lowest form found of the neutral, a triplet, from starts that the learned potential OrbMol-v2 proposed. It was relaxed in ωB97X-D3(BJ), in PySCF.", "cross_section": "The binary-encounter-Bethe (BEB) model of Kim and Rudd (Phys. Rev. A 50, 3954), a formula with no fitted constant, on the binding and kinetic energies of Hartree–Fock orbitals from PySCF 2.15.1. Those are in def2-TZVP. The level with the largest share (63%) of the orbital that ωB97X-D3(BJ)'s ion lacks is moved to ωB97M-V's vertical ionisation energy, as is any that lies above that, and the others keep Hartree–Fock's energies, which are often too deep. The rates depend strongly on those levels, so they're rougher than the peak. It's the total over all the ions that a collision gives, but leaves out excitation followed by autoionisation. Orbitals of like energies are listed together. Atoms beyond Ne have that basis uncontracted, and SBKJC core potentials, after Huo and Kim (Chem. Phys. Lett. 319, 576). Ionisation from those cores is left out.", "on_G₀W₀'s_levels": "The same sum, on ωB97X-D3(BJ)'s orbitals in that basis, with their binding energies from PySCF's G₀W₀ (density-fitted, by analytic continuation), and with no level moved. Each estimates a band of the photoelectron spectrum, without spin–orbit coupling, though beyond about 20 eV a real band often breaks up into satellites. Levels that DFT puts deeper than 40 eV only keep DFT's energies, and are marked so. A level's make-up is Löwdin's, in the free atoms' orbitals. Each spin has levels of its own, which only roughly stand for the ion's multiplets.", "dipole_and_polarisability": "ωB97M-V without its VV10 term, in PySCF, with all electrons in x2c-TZVPPall and diffuse functions. The polarisability is the electronic part alone, from the dipole in small static fields."}, "checks_against_measurements": ["On 1 measured peak cross section of a transition metal's compound, BEB on Hartree–Fock's levels is off by 0.30 Å² (2.0%), but that is too few to judge. BEB on G₀W₀'s levels is off by 9.7%.", "The rates, and the cross sections away from the peak, aren't checked.", "On 23 measured first photoelectron bands of transition metals' compounds (mostly closed shells), G₀W₀ is off by a mean of 0.25 eV (2.6%) and at most 0.7 eV, which passes the limit of 5% that was set beforehand. Their deeper levels aren't checked.", "On 16 measured polarisabilities (of hydrides, halides, three metallocenes and OsO4), ωB97M-V is off by a mean of 0.31 Å³ (3.6%), which passes the limit of 6% that was set beforehand, as do its trends. It had no case like this one, so this counts as unchecked."], "doubts": ["Some of these results are doubtful; see the notes after them."], "vertical_ionisation_energy_eV": {"ωB97M-V": 7.08, "PBE0-D3(BJ)": 7.08, "r²SCAN-D4": 7.06, "B2GP-PLYP-D3(BJ)": 7.1, "CCSD(T)": 7.09}, "Hartree–Fock_orbitals_[binding_eV,kinetic_eV,electrons]": [[8.7, 50.6, 1], [9.5, 34.1, 1], [9.7, 48.6, 1], [11.2, 68.1, 1, "moved to the ionisation energy"], [11.7, 22.5, 3], [11.9, 54.0, 1], [12.6, 25.6, 1], [12.8, 32.3, 1], [13.5, 28.9, 2], [14.4, 31.5, 2], [16.4, 26.1, 2], [16.8, 24.4, 2], [22.6, 33.4, 2], [27.7, 19.8, 1], [27.8, 23.1, 1], [28.0, 30.2, 1], [28.1, 27.2, 1], [47.0, 64.8, 3], [50.9, 65.0, 3], [77.4, 36.8, 1], [80.6, 36.8, 1], [305.2, 435.9, 4]], "BEB_cross_section_Å²": {"8 eV": 0.0784, "10 eV": 0.396, "12 eV": 1.01, "15 eV": 2.63, "20 eV": 5.53, "30 eV": 9.38, "50 eV": 12.4, "70 eV": 13.0, "100 eV": 12.5, "200 eV": 9.9, "500 eV": 5.8, "1000 eV": 3.52}, "its_peak": {"eV": 72, "Å²": 13.0}, "BEB_rate_coefficient_for_Maxwellian_electrons_m³_per_s": {"kT = 2 eV": {"value": 6.1e-16, "with_the_methods'_highest_and_lowest_ionisation_energies": [6e-16, 6.1e-16]}, "kT = 3 eV": {"value": 3.9e-15, "with_the_methods'_highest_and_lowest_ionisation_energies": [3.8e-15, 3.9e-15]}, "kT = 5 eV": {"value": 2.1e-14, "with_the_methods'_highest_and_lowest_ionisation_energies": [2.1e-14, 2.1e-14]}, "kT = 10 eV": {"value": 9.8e-14, "with_the_methods'_highest_and_lowest_ionisation_energies": [9.8e-14, 9.8e-14]}}, "on_G₀W₀'s_levels": {"G₀W₀_levels_[binding_eV,kinetic_eV,electrons,make-up]": [[7.2, 62.7, 1, "60% Ti 3d, 31% Ti 4s"], [8.0, 99.3, 1, "91% Ti 3d"], [9.0, 39.7, 2, "65% C 2p"], [11.1, 23.7, 4, "91% Cl 3p"], [11.8, 26.6, 1, "88% Cl 3p"], [11.8, 30.1, 1, "83% Cl 3p"], [13.0, 28.7, 2, "53% C 2p, 44% H 1s"], [13.7, 32.1, 2, "70% C 2p, 24% H 1s"], [15.5, 26.8, 2, "60% C 2p, 32% H 1s"], [16.0, 24.8, 2, "64% C 2p, 30% H 1s"], [20.3, 34.4, 2, "38% C 2s, 35% H 1s"], [23.4, 17.7, 2, "84% Cl 3s"], [24.6, 33.5, 2, "52% C 2s, 27% H 1s"], [42.1, 64.4, 3, "99% Ti 3p", "DFT's"], [43.9, 64.7, 3, "99% Ti 3p", "DFT's"], [67.4, 36.5, 1, "98% Ti 3s", "DFT's"], [69.0, 36.7, 1, "98% Ti 3s", "DFT's"], [279.6, 435.5, 4, "99% C 1s", "DFT's"]], "BEB_cross_section_Å²": {"8 eV": 0.0735, "10 eV": 0.494, "12 eV": 1.3, "15 eV": 3.24, "20 eV": 6.46, "30 eV": 10.7, "50 eV": 13.8, "70 eV": 14.3, "100 eV": 13.8, "200 eV": 10.8, "500 eV": 6.29, "1000 eV": 3.8}, "its_peak": {"eV": 70, "Å²": 14.3}, "BEB_rate_coefficient_for_Maxwellian_electrons_m³_per_s": {"kT = 2 eV": 7.4e-16, "kT = 3 eV": 4.7e-15, "kT = 5 eV": 2.5e-14, "kT = 10 eV": 1.1e-13}, "agreement": "Its first level, at 7.17 eV, is 1% above ωB97M-V's vertical ionisation energy. Its peak is 11% above that on Hartree–Fock's levels, and its rate at kT = 3 eV is 21% above theirs."}, "in_ωB97M-V": {"dipole_moment_D": 4.37, "mean_polarisability_Å³": 12.5}, "atoms_in_ωB97X-D3(BJ)_Å": "Ti 0.000 0.000 0.000; C -2.389 0.314 0.615; C -1.607 -0.958 0.952; H -2.697 0.887 1.491; H -1.796 1.079 0.017; H -3.259 0.151 -0.022; H -2.018 -1.840 0.460; H -1.549 -1.141 2.024; Cl 2.196 -0.301 -0.468", "notes_on_the_results": {"doubts": ["The lowest state of TiEtCl⁺ at the neutral's structure differs from the neutral's by more than one electron's orbital, so a spectrum's first strong band may be another's."]}, "run_times": ["ωB97X-D3(BJ) relaxations of a neutral species, with its vibrations, and its single points in four functionals and with spin–orbit coupling, and its ions at that structure, its Hartree–Fock orbitals and its dipole in small fields, in PySCF (9 atoms): 1,935 s on 4 vCPUs (Intel Xeon).", "ωB97X-D3(BJ) single points of a neutral and its cation, with the neutral's Hartree–Fock orbitals and G0W0 levels, in PySCF (9 atoms): 282 s on 4 vCPUs (Intel Xeon)."]}